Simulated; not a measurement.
{"formula": "Cu2InAlS4", "space_group": "I-4", "property": "quasiparticle band gap", "method": {"name": "G₀W₀ from r²SCAN with the DFT code's correction for the incomplete basis, without phonons or spin–orbit coupling, but for the values that name the coupling", "program": "The DFT code, with the basis correction from", "known_error": "In our tests on 40 compounds of Cu, G₀W₀ from r²SCAN with the basis correction and the self-energy's diagonal alone missed 26 measured band gaps by 0.3 eV on average (by 14% in the median) and by 0.8 at worst, and was too wide in 6 and too narrow in 20. It lay from 0.19 eV below to 0.78 eV above the 14 measured optical gaps, which excitons can lower, and differed from them by 7% in the median. Spin–orbit coupling was included in those tests."}, "notes": ["For the gap with spin–orbit coupling, each band edge is moved as the coupling moves it in r²SCAN."], "values": {"band_gap_eV": 2.06, "gap_type": "direct", "valence_top_at": "Γ", "conduction_bottom_at": "Γ", "least_direct_gap_eV": 2.06, "numerical_error_eV": 0.25, "quasiparticle_weight_at_valence_top": 0.71, "quasiparticle_weight_at_conduction_bottom": 0.79, "gap_between_the_same_states_in_r²SCAN_eV": 1.17, "gap_between_the_same_states_with_bare_exchange_eV": 10.7, "band_gap_with_spin_orbit_eV": 2.04, "least_direct_gap_with_spin_orbit_eV": 2.04}, "structure": {"cell": {"a": 5.406, "c": 10.805}, "sites": [["Cu", "2a", 0, 0, 0], ["Cu", "2c", 0, 0.5, 0.25], ["In", "2b", 0, 0, 0.5], ["Al", "2d", 0, 0.5, 0.75], ["S", "8g", 0.2319, 0.2399, 0.8674]], "relaxed_in": "r²SCAN", "starting_structure": "a calculated one from the Materials Project"}, "ground_state": {"method": "r²SCAN", "program": "dft", "energy_above_hull_meV_per_atom": 5, "band_gap_eV": 1.17, "magnetic_order": "none"}, "notes_on_the_results": {"notes": ["On 75 k-points, with the screening and the empty bands cut off at 100 eV, G₀W₀'s gap is an unconverged 1.57 eV between the final edge states. Extrapolating the mesh, from 32 and 75 points, changes that by +0.02 eV. The DFT code's own correction for the incomplete basis, taken from two further runs on that finer mesh, one without it and one with it and with the program's own choice of bands and screening cutoff, changes it by +0.46 eV. The numerical error is about ±0.25 eV, mostly from the basis. The basis's share of that error isn't measured for this crystal, but is taken as 40% of the correction, and at least 0.25 eV.", "The compact d levels of Cu converge very slowly with the basis in GW, so where they form a band edge, the gap rests on the DFT code's correction for that basis, and may be off by a few tenths of an eV.", "As is usual, this G₀W₀ takes only the self-energy's diagonal, and linearises the quasiparticle equation. The weights Z are from the runs without the basis correction.", "The DFT code gives the quasiparticle levels and their correction for the basis, and our own scripts extrapolate them in k-points and interpolate them onto a denser mesh of k-points."]}, "run_times": {"this_property": ["G₀W₀@r²SCAN quasiparticle energies with their ground state (8 atoms, 32 k-points, 398 bands, 100 eV screening cutoff): 30 s on 4 vCPUs (AMD EPYC).", "G₀W₀@r²SCAN quasiparticle energies with their ground state (8 atoms, 75 k-points, 398 bands, 100 eV screening cutoff): 18 s on 16 vCPUs (AMD EPYC).", "r²SCAN single point with band energies (8 atoms, 75 k-points, bands at 17 k-points): 6 s on 4 vCPUs (Intel Xeon 6975P-C).", "G₀W₀@r²SCAN quasiparticle energies without the basis correction, with their ground state (8 atoms, 75 k-points, 398 bands, 100 eV screening cutoff): 44 s on 4 vCPUs (Intel Xeon).", "G₀W₀@r²SCAN quasiparticle energies with the basis correction, with their ground state (8 atoms, 75 k-points, 246 bands, 100 eV screening cutoff): 43 s on 4 vCPUs (Intel Xeon).", "r²SCAN+SOC single point with band energies (8 atoms, 75 k-points, with a search for the band edges over many further k-points): 3 s on one H100 GPU.", "Together these used 13 vCPU-minutes and 3 s of an H100."]}}